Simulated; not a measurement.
{"film": "amorphous In–Zn oxide (In:Zn = 1:1)", "defect": "none", "method": "Plane-wave PAW DFT in VASP 6.6.1, with the potentials In_d, Ga_d_GW, Zn, O and H, at 450 eV, in a periodic amorphous cell of about 72 metal atoms, made self-consistent at the one k-point (¼, ¼, ¼). Each run begins with a rough one in PBEsol, which in a charged cell gives a BRMIX warning, as it starts from neutral atoms. Every run is a single point at a structure that r²SCAN relaxed in our DFT code, in a cell that a learned potential had quenched. The O K edge is the absorption of X-rays by one O's 1s electron, in the dipole approximation, as the mean of three polarisations. The cell is made self-consistent, without spin, with a whole 1s electron or half of one taken from that O and from the cell, in the meta-GGA r²SCAN or LAK. With that density held, the empty levels are found at four special k-points. A line's energy is its level, plus the cost in total energy of the whole hole in the same functional, plus one constant for each method, which puts crystalline ZnO's highest peak at 537.6 eV, the median of seven published spectra, which span 1.1 eV. Lines are Gaussians, 1 eV wide at half height, and there are no vibrations or excitations of a second electron. Everything is for 528 to 548 eV. The edge is where the cross-section first reaches 0.25 Mb, the mean energy is weighted by it, and a peak is a maximum that stands out by 3% of the highest. An initial-state shift is the depth of r²SCAN's 1s level with no hole, less the mean in the perfect cell. The O were drawn at random. In, Ga and Zn count as bonded to O within 2.65, 2.35 and 2.5 Å, and to H within 2.45, 2.2 and 2.25, and H to O within 1.3.", "film's_making": "The film is modelled by 7 cubic, periodic and stoichiometric cells of 162 atoms, with no surface and no hydrogen of their own. A learned potential cooled each from a melt, at 10 K/ps from 1,900 to 700 K, at no pressure. 5 more of this film's cells were dropped for beginning to crystallise. r²SCAN relaxed the cells to zero pressure, though a cube keeps a shear stress of about 1 GPa, and aged them: it put a vacancy (neutral, and +2) or a proton at each O, or a hydride beside each metal atom, relaxed, undid that and relaxed again, and kept any form that was over 0.04 eV lower with no O–O or metal–metal bond. A wider search can still find lower ones. A sputtered or ALD film isn't made so, and its structure may differ.", "known_errors": "At three sites in r²SCAN with a whole hole, a 3×3×3 mesh in place of the four k-points changed the cross-section by 1% on average, and moved the edge and peaks by at most 0.1 eV, though a faint peak can come or go. No larger cell was tried, and no second code has repeated a spectrum.", "lab_check": "Six measured peaks of crystalline β-Ga₂O₃, In₂O₃ and Mg(OH)₂ were compared with our nearest ones. On the scale that we had fixed beforehand, from the highest peaks of ZnO and MgO, r²SCAN's with a whole hole were 1.0 eV off on average, or 30% of the peaks' spacing, which misses our bar of 15%. That matched different peaks of MgO, so after seeing the spectra we set the scale here on ZnO alone. On it the miss is 0.5 eV (15%) with a whole hole in either functional, which is no fresh test. Half a hole does as well on the oxides, but gives no separate first peak in the hydroxide. The heights weren't checked, and we found no measured spectrum of a film like these or of a defect.", "series": "O K edges: perfect cells of amorphous In–Zn oxide (In:Zn = 1:1)", "cell": {"name": "cell 4", "atoms": "In36 Zn36 O90", "side_Å": 12.76, "film's_density_g/cm³": 6.32}, "atoms": [{"O": "atom 148", "neighbours_(and_how_many_O_each_metal_has)": "Zn at 2.16 Å (4 O), Zn at 2.27 Å (4 O), In at 2.30 Å (5 O), In at 2.35 Å (6 O), In at 2.40 Å (6 O)", "initial-state_shift_in_r²SCAN_eV": 0.06, "cross-section_in_Mb_at_every_0.5_eV_from_528_eV": {"r²SCAN, whole hole": "0.00 0.00 0.00 0.00 0.02 0.07 0.19 0.40 0.66 0.86 0.84 0.76 0.73 0.68 0.68 0.73 0.92 1.17 1.22 1.06 0.84 0.66 0.50 0.39 0.35 0.33 0.32 0.28 0.25 0.24 0.23 0.22 0.21 0.20 0.22 0.23 0.23 0.25 0.28 0.30 0.33"}, "peaks_in_eV_(and_Mb)": {"r²SCAN, whole hole": "532.7 (0.88), 536.8 (1.23)", "r²SCAN, half a hole": "532.6 (0.86), 537.0 (1.53)", "LAK, whole hole": "532.7 (0.83), 536.8 (1.18)"}, "edge_eV": {"r²SCAN, whole hole": 531.15, "r²SCAN, half a hole": 530.87, "LAK, whole hole": 531.11}, "mean_energy_eV": {"r²SCAN, whole hole": 537.48, "r²SCAN, half a hole": 537.6, "LAK, whole hole": 537.48}}, {"O": "atom 72", "neighbours_(and_how_many_O_each_metal_has)": "Zn at 1.92 Å (4 O), In at 2.15 Å (5 O), In at 2.39 Å (6 O), In at 2.41 Å (6 O)", "initial-state_shift_in_r²SCAN_eV": -0.27, "cross-section_in_Mb_at_every_0.5_eV_from_528_eV": {"r²SCAN, whole hole": "0.00 0.00 0.00 0.00 0.02 0.07 0.17 0.39 0.68 0.88 0.99 0.99 0.85 0.59 0.45 0.44 0.52 0.64 0.73 0.67 0.61 0.67 0.72 0.70 0.67 0.59 0.51 0.46 0.44 0.40 0.32 0.29 0.28 0.27 0.27 0.26 0.28 0.29 0.30 0.33 0.37"}, "peaks_in_eV_(and_Mb)": {"r²SCAN, whole hole": "533.3 (1.01), 537.0 (0.73), 539.0 (0.72)", "r²SCAN, half a hole": "533.2 (1.12), 536.7 (0.84), 539.4 (0.87)", "LAK, whole hole": "533.3 (0.99), 537.0 (0.70), 539.1 (0.70)"}, "edge_eV": {"r²SCAN, whole hole": 531.21, "r²SCAN, half a hole": 531.02, "LAK, whole hole": 531.12}, "mean_energy_eV": {"r²SCAN, whole hole": 538.05, "r²SCAN, half a hole": 538.14, "LAK, whole hole": 538.02}}, {"O": "atom 160", "neighbours_(and_how_many_O_each_metal_has)": "Zn at 1.89 Å (4 O), Zn at 1.98 Å (4 O), In at 2.04 Å (6 O), In at 2.15 Å (6 O)", "initial-state_shift_in_r²SCAN_eV": 0.22, "cross-section_in_Mb_at_every_0.5_eV_from_528_eV": {"r²SCAN, whole hole": "0.00 0.00 0.00 0.00 0.00 0.01 0.03 0.08 0.17 0.31 0.48 0.66 0.86 0.95 0.83 0.74 0.74 0.89 1.07 1.04 0.91 0.83 0.75 0.68 0.57 0.50 0.51 0.53 0.48 0.39 0.32 0.27 0.24 0.21 0.20 0.22 0.26 0.32 0.41 0.46 0.47"}, "peaks_in_eV_(and_Mb)": {"r²SCAN, whole hole": "534.4 (0.95), 537.2 (1.08)", "r²SCAN, half a hole": "534.1 (0.92), 537.4 (1.14)", "LAK, whole hole": "534.4 (0.94), 537.1 (1.04)"}, "edge_eV": {"r²SCAN, whole hole": 532.3, "r²SCAN, half a hole": 532.22, "LAK, whole hole": 532.29}, "mean_energy_eV": {"r²SCAN, whole hole": 538.63, "r²SCAN, half a hole": 538.9, "LAK, whole hole": 538.61}}, {"O": "atom 157", "neighbours_(and_how_many_O_each_metal_has)": "Zn at 2.00 Å (4 O), Zn at 2.04 Å (4 O), In at 2.11 Å (5 O), In at 2.29 Å (5 O)", "initial-state_shift_in_r²SCAN_eV": 0.42, "cross-section_in_Mb_at_every_0.5_eV_from_528_eV": {"r²SCAN, whole hole": "0.00 0.00 0.00 0.00 0.00 0.03 0.09 0.22 0.43 0.72 0.94 0.99 0.91 0.79 0.72 0.73 0.73 0.71 0.65 0.59 0.64 0.66 0.57 0.51 0.54 0.56 0.53 0.50 0.47 0.44 0.40 0.37 0.36 0.37 0.35 0.33 0.35 0.36 0.35 0.33 0.35"}, "peaks_in_eV_(and_Mb)": {"r²SCAN, whole hole": "533.4 (1.00), 538.3 (0.67), 540.4 (0.57)", "r²SCAN, half a hole": "533.6 (1.00), 535.1 (0.89), 539.9 (0.74), 546.0 (0.42)", "LAK, whole hole": "533.3 (0.98), 538.4 (0.64), 540.3 (0.55)"}, "edge_eV": {"r²SCAN, whole hole": 531.59, "r²SCAN, half a hole": 531.42, "LAK, whole hole": 531.51}, "mean_energy_eV": {"r²SCAN, whole hole": 538.38, "r²SCAN, half a hole": 538.5, "LAK, whole hole": 538.34}}, {"O": "atom 132", "neighbours_(and_how_many_O_each_metal_has)": "Zn at 1.93 Å (4 O), Zn at 1.99 Å (4 O), In at 2.10 Å (6 O), In at 2.24 Å (6 O)", "initial-state_shift_in_r²SCAN_eV": 0.4, "cross-section_in_Mb_at_every_0.5_eV_from_528_eV": {"r²SCAN, whole hole": "0.00 0.00 0.00 0.00 0.00 0.01 0.04 0.12 0.31 0.61 0.85 0.86 0.86 0.92 0.87 0.75 0.71 0.66 0.60 0.59 0.63 0.68 0.72 0.70 0.60 0.54 0.49 0.45 0.43 0.42 0.41 0.40 0.39 0.36 0.37 0.38 0.39 0.40 0.41 0.41 0.40"}, "peaks_in_eV_(and_Mb)": {"r²SCAN, whole hole": "533.2 (0.88), 534.6 (0.92), 539.2 (0.73)", "r²SCAN, half a hole": "534.8 (1.01), 539.1 (0.85)", "LAK, whole hole": "534.4 (0.90), 539.1 (0.70)"}, "edge_eV": {"r²SCAN, whole hole": 531.88, "r²SCAN, half a hole": 531.7, "LAK, whole hole": 531.81}, "mean_energy_eV": {"r²SCAN, whole hole": 538.7, "r²SCAN, half a hole": 538.85, "LAK, whole hole": 538.65}}, {"O": "atom 77", "neighbours_(and_how_many_O_each_metal_has)": "Zn at 1.92 Å (4 O), In at 2.15 Å (6 O), In at 2.18 Å (6 O), In at 2.26 Å (6 O)", "initial-state_shift_in_r²SCAN_eV": -0.45, "cross-section_in_Mb_at_every_0.5_eV_from_528_eV": {"r²SCAN, whole hole": "0.00 0.00 0.00 0.00 0.01 0.03 0.07 0.14 0.26 0.45 0.67 0.87 1.00 0.98 0.89 0.81 0.72 0.70 0.65 0.62 0.63 0.66 0.62 0.59 0.60 0.59 0.61 0.58 0.50 0.40 0.36 0.37 0.39 0.38 0.36 0.34 0.33 0.33 0.34 0.34 0.33"}, "peaks_in_eV_(and_Mb)": {"r²SCAN, whole hole": "534.2 (1.01), 538.5 (0.66), 544.0 (0.39)", "r²SCAN, half a hole": "534.4 (1.05), 538.1 (0.80), 541.0 (0.77)", "LAK, whole hole": "534.1 (0.98), 538.5 (0.63), 541.1 (0.59), 544.1 (0.39)"}, "edge_eV": {"r²SCAN, whole hole": 531.95, "r²SCAN, half a hole": 531.76, "LAK, whole hole": 531.94}, "mean_energy_eV": {"r²SCAN, whole hole": 538.59, "r²SCAN, half a hole": 538.75, "LAK, whole hole": 538.57}}, {"O": "atom 123", "neighbours_(and_how_many_O_each_metal_has)": "Zn at 2.04 Å (4 O), In at 2.15 Å (6 O), In at 2.18 Å (6 O), In at 2.41 Å (6 O)", "initial-state_shift_in_r²SCAN_eV": -0.27, "cross-section_in_Mb_at_every_0.5_eV_from_528_eV": {"r²SCAN, whole hole": "0.00 0.00 0.00 0.00 0.01 0.04 0.09 0.20 0.38 0.61 0.76 0.92 1.13 1.11 0.94 0.79 0.76 0.80 0.75 0.64 0.58 0.62 0.64 0.59 0.56 0.48 0.39 0.37 0.37 0.33 0.29 0.27 0.26 0.24 0.22 0.22 0.24 0.28 0.31 0.32 0.32"}, "peaks_in_eV_(and_Mb)": {"r²SCAN, whole hole": "534.2 (1.15), 536.5 (0.80), 538.8 (0.65)", "r²SCAN, half a hole": "534.3 (1.19), 536.3 (1.04), 538.5 (0.86)", "LAK, whole hole": "534.3 (1.15), 538.8 (0.61)"}, "edge_eV": {"r²SCAN, whole hole": 531.67, "r²SCAN, half a hole": 531.46, "LAK, whole hole": 531.67}, "mean_energy_eV": {"r²SCAN, whole hole": 537.87, "r²SCAN, half a hole": 538.01, "LAK, whole hole": 537.85}}, {"O": "atom 128", "neighbours_(and_how_many_O_each_metal_has)": "Zn at 2.00 Å (4 O), Zn at 2.01 Å (4 O), In at 2.09 Å (5 O), In at 2.25 Å (6 O)", "initial-state_shift_in_r²SCAN_eV": 0.04, "cross-section_in_Mb_at_every_0.5_eV_from_528_eV": {"r²SCAN, whole hole": "0.00 0.00 0.00 0.00 0.00 0.02 0.06 0.15 0.31 0.54 0.71 0.76 0.74 0.81 0.97 0.97 0.83 0.76 0.75 0.81 0.90 0.87 0.74 0.59 0.54 0.52 0.51 0.47 0.40 0.35 0.33 0.33 0.30 0.27 0.27 0.31 0.31 0.29 0.30 0.31 0.30"}, "peaks_in_eV_(and_Mb)": {"r²SCAN, whole hole": "535.2 (1.00), 538.1 (0.90)", "r²SCAN, half a hole": "535.2 (0.96), 538.2 (1.18), 545.4 (0.37)", "LAK, whole hole": "535.2 (0.98), 538.1 (0.87)"}, "edge_eV": {"r²SCAN, whole hole": 531.85, "r²SCAN, half a hole": 531.65, "LAK, whole hole": 531.77}, "mean_energy_eV": {"r²SCAN, whole hole": 538.32, "r²SCAN, half a hole": 538.53, "LAK, whole hole": 538.3}}], "mean_spectrum_of_those_atoms": {"cross-section_in_Mb_at_every_0.5_eV_from_528_eV": {"r²SCAN, whole hole": "0.00 0.00 0.00 0.00 0.01 0.03 0.09 0.21 0.40 0.62 0.78 0.85 0.88 0.85 0.79 0.75 0.74 0.79 0.80 0.75 0.72 0.71 0.66 0.59 0.55 0.52 0.48 0.46 0.42 0.37 0.33 0.32 0.30 0.29 0.28 0.29 0.30 0.32 0.34 0.35 0.36", "r²SCAN, half a hole": "0.00 0.00 0.00 0.01 0.03 0.07 0.15 0.27 0.45 0.64 0.77 0.86 0.91 0.90 0.85 0.82 0.86 0.93 0.95 0.93 0.92 0.89 0.83 0.78 0.72 0.67 0.63 0.58 0.53 0.46 0.42 0.39 0.36 0.34 0.34 0.34 0.35 0.37 0.38 0.39 0.39", "LAK, whole hole": "0.00 0.00 0.00 0.00 0.01 0.04 0.11 0.23 0.41 0.62 0.76 0.83 0.87 0.84 0.78 0.73 0.72 0.77 0.77 0.72 0.69 0.67 0.63 0.57 0.53 0.50 0.46 0.44 0.41 0.36 0.32 0.31 0.30 0.28 0.28 0.28 0.29 0.31 0.33 0.34 0.35"}, "peaks_in_eV_(and_Mb)": {"r²SCAN, whole hole": "534.0 (0.88), 536.8 (0.81)", "r²SCAN, half a hole": "534.1 (0.91), 536.8 (0.95)", "LAK, whole hole": "534.0 (0.87), 536.7 (0.78)"}, "edge_eV": {"r²SCAN, whole hole": 531.61, "r²SCAN, half a hole": 531.42, "LAK, whole hole": 531.56}, "mean_energy_eV": {"r²SCAN, whole hole": 538.26, "r²SCAN, half a hole": 538.41, "LAK, whole hole": 538.23}}, "run_times": ["r²SCAN ground state, with core levels and field gradients, in VASP (162 atoms): 439 s on 16 vCPUs (Intel Xeon).", "r²SCAN single point with a core hole, and its absorption at that density, in VASP, 8 runs (162 atoms): 1,536 to 2,501 s each on 16 vCPUs (AMD EPYC, Intel Xeon).", "r²SCAN single point with half a core hole, and its absorption at that density, in VASP, 8 runs (162 atoms): 1,472 to 2,363 s each on 16 vCPUs (AMD EPYC, Intel Xeon).", "LAK single point with a core hole, and its absorption at that density, in VASP, 8 runs (162 atoms): 1,407 to 4,312 s each on 16 vCPUs (AMD EPYC, Intel Xeon).", "LAK ground state, with core levels and field gradients, in VASP (162 atoms): 811 s on 16 vCPUs (AMD EPYC)."]}